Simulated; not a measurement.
{"formula": "KLaFe(CN)6", "space_group": "P-31c", "property": "surface energy and band edges", "of": {"face": "(1 0 -1 2)", "termination": "N, with N (out of C2N) at 0.17 Å, 2 C (out of C2N) at 1.14 Å and N at 1.44 Å beneath it as cut"}, "method": {"name": "r²SCAN on a slab, with HSE06 for the band edges that are marked so", "program": "dft", "known_error": "In our tests on ten faces, ionisation energies were on average 0.4 eV off in HSE06 and 0.8 in r²SCAN, and up to 1.1 and 1.7 too low (MgO), and seven faces' affinities 0.3 and 0.4 eV off on average, and up to 0.9 and 1.2; the surface energy is untested."}, "notes": ["The band edges are the crystal's own, and leave out the face's states in the gap.", "The cut isn't flat, but goes round some atoms.", "The cut breaks 4.8 K–N (2.88 Å) and 4.8 La–N (2.52 Å) bonds per nm², for the two new faces together.", "The slab is bare and stoichiometric. A learned potential (PET-OMat) chose its cut and starting positions, from which r²SCAN relaxed it, with its middle held. A reconstruction may have been missed.", "The remaining notes are on the crystal's structure and ground state.", "The gap in r²SCAN is typically 20 to 30% too narrow, by our tests."], "caution": "Some of these results are doubtful; see the notes after them.", "values": {"surface_energy_J_per_m2": 0.52, "ionisation_energy_eV": 5.93, "electron_affinity_eV": 2.11, "ionisation_energy_hse06_eV": 6.75, "electron_affinity_hse06_eV": 1.59, "gap_at_face_eV": 2.64, "filled_surface_states_above_valence_top_eV": 0.57, "empty_surface_states_below_conduction_bottom_eV": 0.6, "tensile_surface_stress_averaged_over_directions_N_per_m": 0.4, "outer_atoms_move_out_from_slab_middle_A": {"N": -0.96}}, "structure": {"cell": {"a": 7.164, "c": 12.322}, "sites": [["K", "2c", "1/3", "2/3", 0.25], ["La", "2d", "2/3", "1/3", 0.25], ["Fe", "2b", 0, 0, 0], ["C", "12i", 0.0225, 0.2246, 0.5871], ["N", "12i", 0.038, 0.3666, 0.6411]], "relaxed_in": "r²SCAN", "starting_structure": "a measured one from the Crystallography Open Database", "slab": {"atoms": 150, "thickness_A": 21.9, "surface_cell": {"a": 7.16, "b": 17.49, "gamma": 90.0}}}, "ground_state": {"method": "r²SCAN", "program": "dft", "energy_above_hull_meV_per_atom": 131, "magnetic_order": "none"}, "notes_on_the_results": {"notes": ["Relaxing moves K atoms by up to 2.9 Å, so the values are of a face that has rearranged, and may no longer end as it was cut.", "The band edges in HSE06 rest on its gap for the crystal, of 5.15 eV. If this gap lies between the filled and the empty d levels of Fe, HSE06 may overstate it, since in pyrite it sets such levels over 1 eV farther apart than GW does (Zhang and Jiang, 2021, Front. Chem. 9, 747972)."]}, "run_times": {"this_property": ["The learned potential PET-OMat, first guess at the structure, which DFT may not use (30 atoms): 12 s on 4 vCPUs (AMD EPYC).", "The learned potential PET-OMat, screening and relaxations of candidate slabs, 4 runs: from 3.6 min (at most 128 atoms, 1 face) to 16 min (at most 128 atoms, 12 faces) on 16 vCPUs, summing to 35 min.", "r²SCAN relaxation in a fixed cell, 6 runs (cell with vacuum): from 34 s (60 atoms, 6 k-points, 7 steps) to 3.8 min (180 atoms, 4 k-points, 8 steps) on 16 vCPUs (AMD EPYC), summing to 11 min.", "r²SCAN single point, 12 runs: from 16 s (60 atoms, 20 k-points) to 4.2 min (90 atoms, 32 k-points, cell with vacuum) on 16 vCPUs (AMD EPYC), summing to 13 min.", "r²SCAN single point, 4 runs: from 24 s (30 atoms, 30 k-points) to 35 s (60 atoms, 2 k-points, cell with vacuum) on 4 vCPUs (AMD EPYC), summing to 1.9 min.", "r²SCAN single point with band energies, 3 runs (cell with vacuum): from 44 s (90 atoms, 6 k-points, bands at 17 k-points) to 3.5 min (180 atoms, 4 k-points, bands at 14 k-points) on 16 vCPUs, summing to 6.0 min.", "r²SCAN single point with band energies, 2 runs (30 atoms, bands at 1 k-point): 12 s (12 k-points) and 14 s (18 k-points) on 4 vCPUs (AMD EPYC).", "HSE06 single point with band energies (30 atoms, 12 k-points, bands at 1 k-point): 18 s on 16 vCPUs (AMD EPYC).", "HSE06 single point, 3 runs (cell with vacuum): from 42 s (60 atoms, 2 k-points) to 1.7 min (120 atoms, 1 k-point) on 16 vCPUs (AMD EPYC), summing to 4.1 min.", "Together these used 19 vCPU-hours.", "These runs were for 4 cuts of its faces together."]}}